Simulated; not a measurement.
{"formula": "ScGa2Cl5", "space_group": "C2/c", "property": "relaxed structure and formation energy", "method": {"name": "r²SCAN+rVV10", "program": "dft"}, "notes": ["The hull is built from a list of measured and predicted phases of these elements, in the same method. Most of those were relaxed by a learned potential and then loosely by DFT, which in a few left the potential's cell as it was.", "In our tests the cohesive energies of 22 transition metals missed by 0.4 eV per atom on average, and a compound carries its elements' errors in proportion.", "A label such as Cl1 counts that element's sites, in the structure's order.", "Our list of phases has no other structure of this formula, so none was compared.", "The gap of a halide in r²SCAN+rVV10 is typically 25 to 35% too narrow, by our tests."], "caution": "Some of these results are doubtful; see the notes after them.", "structure": {"cell": {"a": 16.075, "b": 6.301, "c": 9.21, "beta": 121.83}, "sites": [["Sc", "4a", 0, 0, 0], ["Ga", "8f", 0.1863, 0.5608, 0.0308], ["Cl", "4e", 0, 0.1667, 0.25], ["Cl", "8f", 0.0785, 0.3226, 0.6629], ["Cl", "8f", 0.1663, 0.1506, 0.1094]], "relaxed_in": "r²SCAN+rVV10", "before_relaxation": {"source": "a calculated one from the Alexandria database", "space_group": "C2/c", "cell": {"a": 16.59, "b": 7.143, "c": 9.607, "beta": 125.1}, "sites": [["Sc", "4a", 0, 0, 0], ["Ga", "8f", 0.1419, 0.4634, 0.0004], ["Cl", "4e", 0, 0.1359, 0.25], ["Cl", "8f", 0.0583, 0.3088, 0.6432], ["Cl", "8f", 0.172, 0.1115, 0.1393]]}}, "values": {"formation_energy_eV_per_atom": -1.638, "energy_above_hull_meV_per_atom": 89, "cohesive_energy_eV_per_atom": 3.74, "band_gap_eV": 2.57, "gap_is_direct": false, "least_direct_gap_eV": 2.6, "density_g_per_cm3": 3.03, "volume_Å3_per_atom": 24.77, "magnetic_order": "none", "dimensions_of_bonding": 3, "is_polar": false, "nearest_neighbours_Å": {"Sc–Cl": 2.45, "Ga–Cl": 2.69}, "neighbours": {"Sc": "6 Cl (2 at 2.45, 2 at 2.49 and 2 at 2.53 Å) [ScCl₆ octahedron]", "Ga": "3 Cl (1 at 2.69, 1 at 2.75 and 1 at 2.94 Å) [GaCl₃, with angles of 76, 87 and 91°; 2 more Cl at 3.23 to 3.25 Å]", "Cl1": "2 Sc at 2.53 Å (131° apart)", "Cl2": "1 Sc at 2.45 Å and 1 Ga at 2.69 Å (Sc–Cl–Ga 101°)", "Cl3": "1 Sc at 2.49 Å and 2 Ga at 2.75 and 2.94 Å"}, "shortest_distances_of_other_pairs_Å": {"Ga–Ga": 3.38, "Sc–Ga": 3.98}, "lowest_mixture_of_other_formulas": [{"formula": "ScCl3", "space_group": "R-3", "share_of_atoms": 0.5, "formation_energy_eV_per_atom": -2.51, "structure_is_from": "the Materials Project"}, {"formula": "GaCl2", "space_group": "C2/m", "share_of_atoms": 0.375, "formation_energy_eV_per_atom": -1.258, "structure_is_by_analogy": true}, {"formula": "Ga", "share_of_atoms": 0.125}], "energy_above_that_mixture_meV_per_atom": 89}, "notes_on_the_results": {"notes": ["DFT reaches this structure both by itself and after a learned potential has taken the relaxation's first steps. No distortion of lower symmetry was looked for, except any that an order of spins or orbitals brings, so the crystal may be unstable against one.", "The crystal's relaxation moved far from the starting structure.", "Through its 6 Cl, Sc shares corners with 2 Sc (Sc–Cl–Sc 131°) and 6 Ga. Through its 3 Cl, Ga shares corners with 3 Sc and 2 Ga (Ga–Cl–Ga 110°).", "The crystal's strongest bonds, judged by their lengths, formed layers before its relaxation, and now form a three-dimensional network. A bond that joins them, Ga–Cl, has shortened from 3.22 to 2.94 Å.", "The formation energy is relative to hcp Sc (ferromagnetic in r²SCAN+rVV10, unlike the real metal; the moments lower that metal by about 40 meV per Sc atom), α-Ga and Cl₂ molecules.", "The GaCl₂ in the mixture lies 30 meV per atom below a measured form, which is in space group Pnna (COD 2107309).", "No moments survive from a start with parallel spins.", "The band gap is indirect, from Γ to the zone-boundary point k = (0.5, 0.5, 0). The least direct gap lies at the zone-boundary point k = (0.5, 0.5, 0). Here k is in the reciprocal axes of the conventional cell."], "on_the_method": {"known_error": "On compounds with a large volume per atom in our tests, it missed measured formation enthalpies by 0.06 eV per atom and volumes by 1.7% on average. Its competing phases and elements may have used any of our builds. Put on one zero, their energies agreed within 0.13 meV per atom in nine of ten, but about one magnetic run in fifty ended in another state."}}, "run_times": {"relaxation_and_ground_state": ["The learned potential PET-MAD, first guess at the structure, which DFT may not use (16 atoms): 11 s on 4 vCPUs (AMD EPYC).", "r²SCAN+rVV10 single point (16 atoms, 24 k-points, spin-polarised): 27 s on 4 vCPUs (Intel Xeon).", "r²SCAN+rVV10 single point (16 atoms, 24 k-points, spin-polarised): 8 s on 16 vCPUs (Intel Xeon).", "r²SCAN+rVV10 relaxation, 4 runs (16 atoms): from 10 s (24 k-points, 2 steps) to 28 s (24 k-points, 8 steps) on 16 vCPUs (Intel Xeon), summing to 65 s.", "r²SCAN+rVV10 single point with band energies, 2 runs (16 atoms, 24 k-points): 11 s (bands at 29 k-points) and 15 s (bands at 75 k-points) on 16 vCPUs (Intel Xeon).", "Together these used 29 vCPU-minutes."]}}